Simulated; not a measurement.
{"step": "SiI2OC(CH3)(CHC(CH3)(O))* → acac* + SiI2*", "abbreviations": {"acac": "acetylacetonate, C5H7O2"}, "face": "NiSi(111)", "about": "Part of a network of reactions for the thermal atomic layer deposition of NiSi on itself. The slab was cut from the crystal at rev-vdW-DF2's lattice (a = 5.156, b = 3.364, c = 5.600 Å), and is 8.2 Å thick, with its lowest 57% of atoms held and Ni and Si outermost. In rev-vdW-DF2 it had the lowest surface energy, by only 1 to 3%, of 39 endings of 9 low-index faces that aren't polar, each in its smallest cell, at chemical potentials midway between those of the film's equilibria with its two neighbouring solids. In rev-vdW-DF2's tests of this slab with Cl, CO and an adatom, a finer k-mesh than the energies' moved an energy of adsorption by up to 0.01 eV (0.8%), a wider cell (where the site was the same) by 0.009 eV (0.7%), and more held layers by 0.03 eV (2.3%), where the percentages are of those energies' mean size.", "method": "Plane-wave PAW DFT in our DFT code. rev-vdW-DF2 made the structures and vibrations, from starts that learned potentials proposed, and r²SCAN+rVV10, optB88-vdW and RPBE are single points on those structures. optB88-vdW is close kin to rev-vdW-DF2, so their agreement shows little, and RPBE has no dispersion, so it binds large fragments too weakly. A star marks what is adsorbed. Each fragment is alone in its cell on a clean face, where a film that grows is crowded and rough. Energies are electronic, with no zero-point energy unless they say so. The slab is Ni56Si64, with its lowest 68 atoms held, in a cell of 1.54 nm² by 25 Å, with a dipole correction. Its k-mesh is 2×2 shifted for structures and 3×3 shifted for energies, which are extrapolated from a Gaussian smearing of 0.2 eV. Each energy had a search for lower electronic states. rev-vdW-DF2's also tested for a magnet, and the other methods have spin only where it found one. Wavenumbers are with the slab held still, so by the reduced mass the stretch of a bond to one of its atoms is too low, by up to about half where that atom is much the lighter. Reactants and products are each at their lowest found, and apart, from runs that aren't among those timed here. Atoms count as bonded within 1.22 times the sum of their covalent radii plus 0.1 Å, and hollows of different stacking aren't told apart.", "search": "The learned potential PET-MAD began 18 scans and 40 guesses with the bonds half made, and refined the lowest, which it also tried at 24 other places. Another learned potential climbed from 32 copies of the lowest tops. DFT tried 2 of the lowest paths, and a lower one may exist. Moves between sites and conformers are taken to be faster than the step. One calculator jumped between all these structures, which is the likely cause of any warning on its trajectory's energy.", "known_errors": ["Against 15 barriers of small molecules on Ru, Rh, Ir and NiAl, derived from measurements (three are those of functionals that match molecular beams, one of them RPBE), the mean absolute error was 0.41 eV (46% of the mean size) in rev-vdW-DF2, 0.50 (55%) in r²SCAN+rVV10, 0.35 (39%) in optB88-vdW and 0.16 (18%) in RPBE. On average rev-vdW-DF2 put the 7 from the gas 0.56 eV (77%) too low, the 5 splittings on the surface 0.29 eV (31%) too low and the 3 recombinations 0.28 eV (22%) too high. In rev-vdW-DF2, 29 differences between them of over 0.2 eV (0.87 on average) were 58% off, and 86% had the right sign. So rev-vdW-DF2 missed our pass mark (0.2 eV and 25%, with differences under 50% off and 85% right in sign). RPBE met it. Trends between faces are barely tested. No measured case had a halogen, a precursor or a large ligand, or was on Mo or a silicide.", "A random 162 steps were searched again on PET-MAD alone, about three times as hard and from another seed. In rev-vdW-DF2 its top was over 0.1 eV lower (about 14% of a typical barrier) in 24, and that much higher in 11. Only 10 of the lower ones were converged saddles that lead to the products, and those were at most 0.5 eV lower.", "As a test of the program alone, VASP made r²SCAN+rVV10 single points on the same structures for 1099 steps of smaller fragments without spin. Its barriers differed from our DFT code's by a mean 0.004 eV (0.6% of their mean size), and by at most 0.03."], "outcome": "The top is a saddle that was converged on DFT's forces, with a negative curvature along its mode. DFT relaxations from its two sides gave the structures before and after it. Those could stop at 0.05 eV/Å, so either may be a shelf and no true minimum.", "top_above_the_reactants_eV": {"rev-vdW-DF2": 0.8, "r²SCAN+rVV10": 0.95, "optB88-vdW": 0.88, "RPBE": 0.81, "range": "0.15 eV, 17% of their mean size (0.15 eV without RPBE)"}, "reaction_energy_eV": {"rev-vdW-DF2": -0.33, "r²SCAN+rVV10": -0.53, "optB88-vdW": -0.19, "RPBE": -0.32, "range": "0.34 eV, 99% of their mean size (0.34 eV without RPBE)", "signs": "agree"}, "rates": {"about": "By transition-state theory, at kT/h over the highest in free energy of the top and the two sides, with no tunnelling, diffusion or count of equivalent paths. Where two fragments meet, a constant is per site, and is to be multiplied by both coverages. The adsorbate's atoms vibrate harmonically on a rigid slab, with imaginary modes and those under 50 cm⁻¹ raised to that, which understates the entropy of what is loosely bound.", "°C": [200, 300, 400], "forward": {"rev-vdW-DF2_zero_point_change_to_the_top_eV": -0.05, "rev-vdW-DF2_prefactor_over_the_top_at_300_°C_per_s": "3.2e+13", "log10_rate_constant_per_s": {"rev-vdW-DF2": [5.5, 6.9, 8.0], "r²SCAN+rVV10": [3.8, 5.6, 6.8], "optB88-vdW": [4.7, 6.3, 7.4], "RPBE": [5.4, 6.8, 7.9], "range": [1.7, 1.3, 1.2], "range_without_RPBE": [1.7, 1.3, 1.2]}}, "backward": {"rev-vdW-DF2_zero_point_change_to_the_top_eV": -0.04, "rev-vdW-DF2_prefactor_over_the_top_at_300_°C_per_s": "1.6e+13", "log10_rate_constant_per_s": {"rev-vdW-DF2": [1.5, 3.6, 5.0], "r²SCAN+rVV10": [-2.2, 0.5, 2.4], "optB88-vdW": [2.2, 4.1, 5.5], "RPBE": [1.5, 3.6, 5.0], "range": [4.4, 3.6, 3.1], "range_without_RPBE": [4.4, 3.6, 3.1]}}}, "in_rev-vdW-DF2": {"apart": {"SiI2OC(CH3)(CHC(CH3)(O))*": "C to 1 Ni (×2); O to 1 Si; C to 1 Si; Si to 1 Si", "acac*": "O to 1 Si (×2); C to 1 Si", "SiI2*": "I to 1 Si; Si to 1 Ni and 3 Si"}, "along_the_path": {"before": {"eV_against_the_top_on_the_structures_mesh": -0.67, "parting_O14–Si15_Å": 1.75, "bonded": "C to 1 Si (×2); O to 1 Si; Si to 1 Ni"}, "top": {"eV_against_the_top_on_the_structures_mesh": 0.0, "parting_O14–Si15_Å": 2.49, "bonded": "C to 1 Si (×2); O to 1 Si; Si to 1 Ni and 1 Si; I to 1 Si"}, "after": {"eV_against_the_top_on_the_structures_mesh": -0.2, "parting_O14–Si15_Å": 2.79, "bonded": "C to 1 Si (×2); O to 1 Si; O to 1 Ni; Si to 1 Ni and 2 Si; I to 1 Si"}}, "at_the_top": {"bonds_to_the_slab_Å": {"C5–Si(s)": [2.01], "O6–Si(s)": [1.69], "C7–Si(s)": [1.98], "Si15–Ni(s)": [2.23], "Si15–Si(s)": [2.42], "I17–Si(s)": [2.71]}, "own_bonds_Å": {"C1–C5": 1.52, "C5–O6": 1.43, "C5–C7": 1.56, "C7–C9": 1.5, "C9–C10": 1.51, "C9–O14": 1.24, "Si15–I16": 2.52, "Si15–I17": 2.72}, "bader_charge_e": -1.84, "bader_charges_e": {"C1": 0.03, "C5": -0.01, "O6": -1.31, "C7": -0.57, "C9": 0.91, "C10": -0.01, "O14": -1.14, "Si15": 0.79, "I16": -0.36, "I17": -0.32}, "work_function_eV": {"clean": 4.92, "with_it": 4.62}, "d_band_centre_of_the_bonded_atoms_when_clean_eV": -2.01, "largest_move_of_a_slab_atom_Å": 0.35, "wavenumbers_cm-1": "42i 36 38 41 64 68 79 92 113 122 127 159 177 205 210 237 248 286 365 369 376 482 516 618 646 672 777 864 906 950 986 1007 1043 1086 1098 1143 1287 1326 1346 1402 1413 1417 1430 1586 2922 2924 2957 2979 2993 3012 3054", "structure_Å": "C1 0.00 0.00 2.72; H2 0.25 -0.54 3.65; H3 -1.02 0.41 2.80; H4 0.70 0.84 2.61; C5 0.11 -0.94 1.53; O6 1.47 -1.38 1.46; C7 -0.92 -2.10 1.60; H8 -1.90 -1.63 1.74; C9 -0.76 -3.16 2.64; C10 -2.01 -3.52 3.40; H11 -1.86 -4.43 3.99; H12 -2.29 -2.68 4.07; H13 -2.86 -3.65 2.71; O14 0.29 -3.77 2.88; Si15 2.21 -4.49 1.48; I16 3.61 -3.35 3.24; I17 2.65 -7.03 2.38; Si(s) -0.36 -0.05 -0.22; Si(s) 2.09 -1.94 -0.01; Si(s) -0.99 -2.92 -0.20; Si(s) 3.60 -4.21 -0.48; Ni(s) 0.93 -4.13 -0.31; Si(s) 3.35 -7.98 -0.06"}}, "notes": ["Whatever has over nine atoms other than H is in a wider cell than the rest. Each energy is taken against its own cell's clean slab."], "notes_on_the_results": {"doubts": ["SiI2* moves an atom of the slab by 0.88 Å, so it doesn't simply lie on the face as that was cut."]}, "run_times": ["a search for a fragment's poses with the learned potential PET-MAD (137 atoms): 2,802 s on 16 vCPUs (Intel Xeon).", "a search for a step's saddles with the learned potential PET-MAD (137 atoms): 3,318 s on 16 vCPUs (Intel Xeon).", "rev-vdW-DF2 search for a saddle and its ends in our DFT code, with the learned potential PET-MAD choosing the steps, 2 runs (137 atoms): 909 to 1,038 s each on 16 vCPUs (AMD EPYC, Intel Xeon).", "rev-vdW-DF2 relaxation of a slab in our DFT code (120 atoms): 55 s on 16 vCPUs (AMD EPYC).", "rev-vdW-DF2 single point on a slab in our DFT code, with a search for lower electronic states, 3 runs (120 to 137 atoms): 33 to 605 s each on 16 vCPUs (AMD EPYC, Intel Xeon).", "r²SCAN+rVV10 single point on a slab in our DFT code, with a search for lower electronic states, 2 runs (120 to 137 atoms): 315 to 370 s each on 16 vCPUs (AMD EPYC).", "optB88-vdW single point on a slab in our DFT code, with a search for lower electronic states, 2 runs (120 to 137 atoms): 115 to 119 s each on 16 vCPUs (AMD EPYC, Intel Xeon).", "RPBE single point on a slab in our DFT code, with a search for lower electronic states, 2 runs (120 to 137 atoms): 73 to 92 s each on 16 vCPUs (AMD EPYC).", "searches for saddles and their ends with a learned potential, and not DFT (137 atoms): 36 s on one shared H100.", "rev-vdW-DF2 force constants of an adsorbate by finite differences in our DFT code, 3 runs (137 atoms): 1,091 to 1,376 s each on 16 vCPUs (AMD EPYC, Intel Xeon)."]}